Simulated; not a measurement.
{"formula": "CuMgVO4", "space_group": "Cmcm", "property": "point defect", "of": {"defect": "Cu on Mg's site"}, "method": {"name": "r²SCAN supercell at one k-point, searched from several starting structures in PBEsol, relaxed in VASP, given its energies by single points in our DFT code, corrected for its size, and set against HSE06's band edges", "program": "VASP 6.6.1 for the supercells' structures, with our DFT code for their energies, our DFT code for the band edges and the permittivity, and pydefect 0.10.1 for the correction", "known_error": "This sort of defect wasn't checked systematically, but donors' levels deeper than 0.1 eV were 0.4 eV from measured ones on average, and anion vacancies' 0.6 eV; formation energies were 0.5 eV off for Schottky and Frenkel pairs, nearly all in halides, and a like calculation of neutral oxygen vacancies was 0.8 eV off. All those tests but the oxygen vacancies' had VASP's energies for the supercells, and not our DFT code's. The cells weren't relaxed again in our DFT code, which would usually change the energies only slightly. A capture's relaxation and emission peak are more sensitive to that."}, "notes": ["Charges from +1 to −3 were calculated, in a supercell of 84 atoms whose images lie 9.6 Å apart. There, at one mean-value k-point, away from Γ, VASP relaxed 16 defect structures with PBEsol, and then, with r²SCAN, the best at each charge that the defect held. A relaxation stops, often at its first step in the second functional, once it is predicted to gain under 4 meV more in the first or 8 meV in the second, and that gain is counted. One that runs out of steps may have up to 50 meV left. The size correction (after Kumagai and Oba) uses a static permittivity of 9.6 to 16.5 by axis.", "Where Cu has a partly filled d or f shell, its levels are less sure, since r²SCAN misplaces such a shell.", "The remaining notes are on the crystal's structure and ground state.", "r²SCAN binds monovalent Cu in oxides too weakly against divalent Cu and the metal, by about 0.1 eV for each Cu atom in our test against measurement. So it makes Cu₂O unstable against CuO and Cu, though the real one is stable.", "r²SCAN puts Cu's and Ag's filled d levels too high, so such a compound's gap is typically 0.8 to 1.5 eV too narrow, and can close."], "caution": "Some of these results are doubtful; see the notes after them.", "values": {"host_band_gap_eV": 2.64, "stable_charges": [0, -1], "transition_levels": [{"charges": "0/-1", "above_valence_band_eV": 1.34, "below_conduction_band_eV": 1.29}], "formation_energy_with_fermi_level_at_valence_band_top_eV": {"+1": 0.23, "0": 0.12, "-1": 1.47}, "formation_energy_with_fermi_level_in_mid_gap_eV": 0.12, "growth_for_these_energies": {"favours_the_defect": "most", "chemical_potentials_from_elements_at_0_K_eV": {"Cu": 0.0, "Mg": -4.92}, "in_equilibrium_with": ["the phases into which the crystal would decompose, in its place", "solid Mg₂V₂O₇ from the Materials Project", "solid Cu₂V₂O₇ from the Materials Project"]}, "opposite_growth": {"chemical_potentials_from_elements_at_0_K_eV": {"Cu": 0.0, "Mg": -4.76}, "in_equilibrium_with": ["the phases into which the crystal would decompose, in its place", "solid CuO from the Materials Project", "solid Mg₂V₂O₇ from the Materials Project", "solid Mg₃V₂O₈ from the Materials Project"], "adds_to_formation_energy_eV": 0.16}, "unpaired_electrons": {"0": 1, "-1": 0}, "capture_of_a_carrier": {"charge_before": -1, "captures": "hole", "zero_phonon_line_eV": 1.34, "relaxation_energy_eV": null, "mean_phonon_energy_meV": null, "huang_rhys_factor": null, "classical_barrier_to_nonradiative_capture_eV": null, "emission_peak_if_radiative_eV": null, "emission_width_at_300_K_eV": null}}, "structure": {"cell": {"a": 5.7, "b": 8.624, "c": 6.246}, "sites": [["Cu", "4c", 0, 0.3362, 0.25], ["Mg", "4a", 0, 0, 0], ["V", "4c", 0, 0.6436, 0.25], ["O", "8f", 0, 0.2412, 0.5299], ["O", "8g", 0.2479, 0.0231, 0.25]], "relaxed_in": "r²SCAN", "starting_structure": "a calculated one from the Materials Project"}, "ground_state": {"method": "r²SCAN", "program": "our DFT code", "energy_above_hull_meV_per_atom": 19, "magnetic_order": "none"}, "notes_on_the_results": {"notes": ["Aligned by the mean electrostatic potential, HSE06's valence-band top lies 0.94 eV below r²SCAN's, and its conduction-band bottom 0.35 eV above r²SCAN's, whose gap is 1.35 eV with the supercell's settings. Unless it is said below, a deep level stays put while those edges move, so its depth changes by that edge's shift.", "The formation energies and levels are from single points in our DFT code with r²SCAN, at the same k-point, on the structures that VASP relaxed: the perfect cell's and the defect's at charges of +1, 0 and −1. The elements' energies are our DFT code's too, as the chemical potentials are. The structures, the spins, the orbitals that decide which states count and the relaxation that follows a capture are VASP's. So are r²SCAN's own gap and band edges above, and the energy by which the perfect crystal traps a carrier, which therefore compares only roughly with the energies here.", "No positive state was found to be stable in the gap (though the crossing (+1/0) lies only 0.11 eV inside the valence band).", "At a charge of −1, it has 6 O at 2.08 to 2.17 Å, where Mg had 6 O at 2.09 to 2.12 Å. At a charge of 0, with one unpaired electron and 45% of the atoms' spin on one Cu, it has 6 O at 2.04 to 2.17 Å, where Mg had 6 O at 2.09 to 2.12 Å.", "These energies put the crystal 19 meV per atom above its competing phases of other formulas, which is within the functional's error, so it is taken as level with them, which narrows the chemical potentials' range or fixes them.", "At a charge of −1 the defect can capture a hole from the valence-band top, which frees 1.34 eV. The energy that the atoms then give to phonons is uncertain, since before they move the captured carrier may lie partly in a band, so it isn't given, and nor is what follows from it. Any error in HSE06's gap passes into these energies. Transitions within Cu's own d or f shells weren't calculated. The hole is taken from its band's edge, though by this method it first traps itself in this crystal, by 0.19 eV, which would lower the zero-phonon line by as much.", "O₂ is taken as no richer than at 1000 K and 1 bar, and all else is at 0 K. With the Fermi level less than 1.17 eV below the conduction-band bottom its energy is below zero, so it would form until it had pushed the Fermi level back.", "At a charge of +1, where it isn't stable, the last carriers may be the band's own, which only so small a cell holds near the defect. Only the nearest neighbours are listed, so longer bonds may be left out. In such a compound of V, HSE06's gap may be too wide as well as too narrow, and the levels' depths err with it. The edges' error also passes into the formation energies of charged states, and of those with a shallow or localised carrier."]}, "run_times": {"this_property": ["Our DFT code, r²SCAN single point (14 atoms, 60 k-points): 9 s on 4 vCPUs (AMD EPYC).", "Our DFT code, HSE06 single point with band energies (14 atoms, 180 k-points, bands at 3 k-points): 1.7 min on 16 vCPUs (AMD EPYC).", "Our DFT code, r²SCAN single point with band energies (14 atoms, 180 k-points, bands at 4 k-points): 14 s on 4 vCPUs (AMD EPYC).", "Our DFT code, r²SCAN DFPT Γ-point phonons, permittivity and Born charges with their ground state (14 atoms, 128 k-points, further k-points of its own for the field's response): 36 s on 16 vCPUs (AMD EPYC).", "pydefect, finite-size charge corrections, 19 runs: 2 to 4 s each on 4 vCPUs (AMD EPYC), summing to 44 s.", "Our DFT code, r²SCAN single point, 4 runs (84 atoms, 1 k-point): from 25 s to 2.6 min (spin-polarised, charged cell) on 4 vCPUs (Intel Xeon), summing to 6.3 min.", "Its runs, timed or not, include those on the perfect crystal, and any on an element, but not those behind its hull of competing phases."]}}